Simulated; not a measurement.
{"series": "Reductive elimination of H–F from MH2F, in the gas", "what_changes": "the central atom, M", "about": "These values are gathered from the members' own records, and the series may have further members that aren't given here. A pair of members is compared in the methods that have both. The methods disagree on it if two put it in opposite orders, each by more than any stated margin, and it's otherwise too close to tell if one is within that margin. Signs are counted likewise. A percentage is null where the mean size is within the margin. Agreement between methods doesn't show that they're right.", "quantities": [{"quantity": "the reaction's enthalpy at 298 K, in kJ/mol", "methods_and_checks": ["Single points, in Gaussian bases, on PBE0-D3(BJ) structures, with shared vibrational and spin–orbit terms. CCSD(T) is in a triple-zeta basis, with MP2's correction to quadruple zeta. A member may never have been made. The check that follows covers only the members that are marked as within it. On 16 measured enthalpies of reductive elimination (of H2, CH4, SiH4 or a halogen, mostly from groups 13 and 14), ωB97M-V is off by a mean of 11 kJ/mol (3.7%), and passes the marks that were set beforehand."], "members": [{"member": "BH2F", "note": "The DFT code warned of BH in r²SCAN-D4 (unstable start), so that method's value is less sure.", "ωB97M-V": 489.9, "PBE0-D3(BJ)": 505.1, "r²SCAN-D4": 512.0, "ωB97M(2)": 493.9, "CCSD(T)": 469.8}, {"member": "AlH2F", "ωB97M-V": 294.7, "PBE0-D3(BJ)": 294.6, "r²SCAN-D4": 321.4, "ωB97M(2)": 296.2, "CCSD(T)": 297.0}, {"member": "GaH2F", "ωB97M-V": 152.8, "PBE0-D3(BJ)": 156.4, "r²SCAN-D4": 177.9, "ωB97M(2)": 160.5, "CCSD(T)": 147.7}, {"member": "InH2F", "ωB97M-V": 83.6, "PBE0-D3(BJ)": 76.8, "r²SCAN-D4": 95.8, "ωB97M(2)": 80.1, "CCSD(T)": 62.9}, {"member": "PH2F", "note": "The DFT code warned of the saddle in ωB97M-V (changed spin), so that method's value is less sure. Its own record has more doubts.", "ωB97M-V": 231.7, "PBE0-D3(BJ)": 212.9, "r²SCAN-D4": 214.4, "ωB97M(2)": 222.1, "CCSD(T)": 209.4}, {"member": "SbH2F", "ωB97M-V": 120.1, "PBE0-D3(BJ)": 116.0, "r²SCAN-D4": 122.7, "ωB97M(2)": 121.9, "CCSD(T)": 107.6}], "agreement": {"margin": 4.0, "all methods": {"on_each_member's_sign": {"agree": 6, "disagree": 0}, "on_each_pair's_order": {"agree": 15, "disagree": 0}}, "PBE0-D3(BJ) against ωB97M-V": {"on_each_member's_sign": {"agree": 6, "disagree": 0}, "on_each_pair's_order": {"agree": 15, "disagree": 0}, "mean_difference": -1.83, "mean_absolute_difference_as_percent_of_the_mean_size": 3.5, "mean_absolute_difference_in_changes_between_members_as_percent_of_their_mean_size": 7.8}, "r²SCAN-D4 against ωB97M-V": {"on_each_member's_sign": {"agree": 6, "disagree": 0}, "on_each_pair's_order": {"agree": 15, "disagree": 0}, "mean_difference": 11.9, "mean_absolute_difference_as_percent_of_the_mean_size": 7.7, "mean_absolute_difference_in_changes_between_members_as_percent_of_their_mean_size": 11.3}, "ωB97M(2) against ωB97M-V": {"on_each_member's_sign": {"agree": 6, "disagree": 0}, "on_each_pair's_order": {"agree": 15, "disagree": 0}, "mean_difference": 0.317, "mean_absolute_difference_as_percent_of_the_mean_size": 2.0, "mean_absolute_difference_in_changes_between_members_as_percent_of_their_mean_size": 4.1}, "CCSD(T) against ωB97M-V": {"on_each_member's_sign": {"agree": 6, "disagree": 0}, "on_each_pair's_order": {"agree": 15, "disagree": 0}, "mean_difference": -13.1, "mean_absolute_difference_as_percent_of_the_mean_size": 6.0, "mean_absolute_difference_in_changes_between_members_as_percent_of_their_mean_size": 6.7}}}, {"quantity": "the saddle point's enthalpy over the separate reactants at 298 K, in kJ/mol", "methods_and_checks": ["Single points, in Gaussian bases, on PBE0-D3(BJ) structures, with shared vibrational and spin–orbit terms. CCSD(T) is in a triple-zeta basis, with MP2's correction to quadruple zeta. A member may never have been made. The check that follows covers only the members that are marked as within it. A check on 9 measured activation energies (of β-hydride elimination from alkyls of B, Al and Ga, and of the decay of SiH4, Si2H6 and GeH4) missed its marks, as only 5 gave a saddle in PBE0. With ωB97M-V added for such saddles, 9 of the same cases give one, and ωB97M-V is off by a mean of 10 kJ/mol (6.3%), and most on Si2H6, whose saddle lies under its products. Its changes between like molecules are 83% off, and too few are clear for a verdict."], "members": [{"member": "BH2F", "note": "In enthalpy the saddle lies below the separate products, so parting those takes more than this barrier. The DFT code warned of BH in r²SCAN-D4 (unstable start), so that method's value is less sure.", "ωB97M-V": 474.2, "PBE0-D3(BJ)": 477.9, "r²SCAN-D4": 477.0, "ωB97M(2)": 481.6, "CCSD(T)": 470.8}, {"member": "AlH2F", "ωB97M-V": 327.0, "PBE0-D3(BJ)": 315.6, "r²SCAN-D4": 318.6, "ωB97M(2)": 334.9, "CCSD(T)": 337.4}, {"member": "GaH2F", "ωB97M-V": 230.4, "PBE0-D3(BJ)": 221.0, "r²SCAN-D4": 216.6, "ωB97M(2)": 237.3, "CCSD(T)": 234.4}, {"member": "InH2F", "ωB97M-V": 182.5, "PBE0-D3(BJ)": 167.5, "r²SCAN-D4": 161.5, "ωB97M(2)": 182.3, "CCSD(T)": 176.4}, {"member": "PH2F", "note": "The saddle is a singlet, and leads to products of that spin or to their complex. Reaching the triplet product needs a change of spin, and a saddle in that spin may lie lower. The DFT code warned of the saddle in ωB97M-V (changed spin), so that method's value is less sure. The DFT code warned of the saddle in ωB97M(2) (changed spin), so that method's value is less sure. The DFT code warned of the saddle in r²SCAN-D4 (changed spin, unstable start), so that method's value is less sure.", "ωB97M-V": 305.8, "PBE0-D3(BJ)": 304.3, "r²SCAN-D4": 299.9, "ωB97M(2)": 309.8, "CCSD(T)": 309.8}, {"member": "SbH2F", "note": "The saddle is a singlet, and leads to products of that spin or to their complex. Reaching the triplet product needs a change of spin, and a saddle in that spin may lie lower.", "ωB97M-V": 223.3, "PBE0-D3(BJ)": 217.9, "r²SCAN-D4": 216.1, "ωB97M(2)": 225.8, "CCSD(T)": 223.2}], "agreement": {"margin": 4.0, "all methods": {"on_each_member's_sign": {"agree": 6, "disagree": 0}, "on_each_pair's_order": {"agree": 14, "disagree": 0, "too_close_to_tell": 1}}, "PBE0-D3(BJ) against ωB97M-V": {"on_each_member's_sign": {"agree": 6, "disagree": 0}, "on_each_pair's_order": {"agree": 14, "disagree": 0, "too_close_to_tell": 1}, "mean_difference": -6.5, "mean_absolute_difference_as_percent_of_the_mean_size": 2.7, "mean_absolute_difference_in_changes_between_members_as_percent_of_their_mean_size": 6.9}, "r²SCAN-D4 against ωB97M-V": {"on_each_member's_sign": {"agree": 6, "disagree": 0}, "on_each_pair's_order": {"agree": 14, "disagree": 0, "too_close_to_tell": 1}, "mean_difference": -8.92, "mean_absolute_difference_as_percent_of_the_mean_size": 3.4, "mean_absolute_difference_in_changes_between_members_as_percent_of_their_mean_size": 7.8}, "ωB97M(2) against ωB97M-V": {"on_each_member's_sign": {"agree": 6, "disagree": 0}, "on_each_pair's_order": {"agree": 15, "disagree": 0}, "mean_difference": 4.75, "mean_absolute_difference_as_percent_of_the_mean_size": 1.7, "mean_absolute_difference_in_changes_between_members_as_percent_of_their_mean_size": 3.1}, "CCSD(T) against ωB97M-V": {"on_each_member's_sign": {"agree": 6, "disagree": 0}, "on_each_pair's_order": {"agree": 15, "disagree": 0}, "mean_difference": 1.47, "mean_absolute_difference_as_percent_of_the_mean_size": 1.6, "mean_absolute_difference_in_changes_between_members_as_percent_of_their_mean_size": 5.9}}}]}